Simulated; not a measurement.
{"formula": "Cs2AgClF8", "space_group": "Immm", "property": "spin–orbit splittings at the band edges", "method": {"name": "r²SCAN with spin–orbit coupling", "program": "dft", "known_error": "In our tests on 11 semiconductors with no atom heavier than tellurium, r²SCAN's split-off energies were typically 5% under the measured ones (in Carrier and Wei, arXiv:cond-mat/0403409), while its gaps are usually too narrow, and its spin splittings have had only one test against measurement (Sakano et al., arXiv:1205.3005)."}, "notes": ["The bands, and so the gap, were made self-consistent with spin–orbit coupling, with no atom moved.", "The crystal has an inversion, which with time reversal keeps every level twofold, so no band's spins are split.", "Coordinates of k are in the reciprocal axes of the conventional cell.", "The remaining notes are on the crystal's structure and ground state.", "r²SCAN puts Cu's and Ag's filled d levels too high, so such a compound's gap is typically 1 to 2 eV too narrow, and can close."], "values": {"r²SCAN_gap_without_the_coupling_eV": 1.87, "r²SCAN_gap_with_the_coupling_eV": 1.87, "valence_top_at": "zone-boundary point k = (0.5, 0, 0.5)", "conduction_bottom_at": "zone-boundary point k = (0, 0, 1)", "valence_spin_splitting_meV": 0, "valence_spin_splitting_coefficient_α_eV_Å": 0, "conduction_spin_splitting_meV": 0, "conduction_spin_splitting_coefficient_α_eV_Å": 0}, "structure": {"cell": {"a": 5.349, "b": 6.53, "c": 12.6}, "sites": [["Cs", "4i", 0, 0, 0.2183], ["Ag", "2b", 0, 0.5, 0.5], ["Cl", "2d", 0.5, 0, 0.5], ["F", "4g", 0, 0.2207, 0], ["F", "4j", 0.5, 0, 0.3551], ["F", "8l", 0, 0.2989, 0.389]], "relaxed_in": "r²SCAN", "starting_structure": "a calculated one, made by putting other elements into a structure from the Materials Project or the Crystallography Open Database and relaxing it with the learned potential PET-OMat"}, "ground_state": {"method": "r²SCAN", "program": "dft", "energy_above_hull_meV_per_atom": 11, "magnetic_order": "none"}, "notes_on_the_results": {"notes": ["Without the coupling, neither edge is a threefold level that lies clear of the other bands, so no split-off energy is given."]}, "run_times": {"this_property": ["r²SCAN+SOC single point with band energies (12 atoms, 48 k-points, with a search for the band edges over many further k-points): 13 s on 16 vCPUs (Intel Xeon)."]}}